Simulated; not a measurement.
{"formula": "Ba4Zr3O10", "space_group": "I4/mmm", "property": "point defect", "of": {"defect": "interstitial Ba"}, "method": {"name": "HSE06 supercell at one k-point, with the atoms held where r²SCAN left them after a search in PBEsol, and corrected for its size", "program": "VASP 6.6.1, with our DFT code for the band gap and the permittivities, and pydefect 0.10.1 for the correction", "known_error": "This sort of defect wasn't checked systematically, but donors' levels deeper than 0.1 eV were 0.3 eV from measured ones on average, and anion vacancies' 0.5 eV."}, "notes": ["Charges from +2 to 0 were calculated, in a supercell of 85 atoms whose images lie 9.4 Å apart. There, at one mean-value k-point, away from Γ, VASP relaxed six defect structures with PBEsol, and then, with r²SCAN, the best at each charge that the defect held. A relaxation stops, often at its first step in the second functional, once it is predicted to gain under 4 meV more in the first or 8 meV in the second, and that gain is counted. One that runs out of steps may have up to 50 meV left. The size correction (after Kumagai and Oba) uses a static permittivity of 28 to 47 by axis.", "Only its likeliest places were calculated, so a lower one may have been missed. Only the nearest neighbours are listed, so longer bonds may be left out.", "The remaining notes are on the crystal's structure and ground state.", "The gap in r²SCAN is typically 20 to 30% too narrow, by our tests."], "caution": "Some of these results are doubtful; see the notes after them.", "structure": {"cell": {"a": 4.204, "c": 30.258}, "sites": [["Ba", "4e", 0, 0, 0.2963], ["Ba", "4e", 0, 0, 0.4311], ["Zr", "2a", 0, 0, 0], ["Zr", "4e", 0, 0, 0.1399], ["O", "4c", 0, 0.5, 0], ["O", "4e", 0, 0, 0.0695], ["O", "4e", 0, 0, 0.2089], ["O", "8g", 0, 0.5, 0.139]], "relaxed_in": "r²SCAN", "starting_structure": "a calculated one from the Alexandria database"}, "values": {"host_band_gap_eV": 4.69, "stable_charges": null, "transition_levels": [{"charges": "+2/+1", "above_valence_band_eV": null, "below_conduction_band_eV": null}, {"charges": "+1/0", "above_valence_band_eV": null, "below_conduction_band_eV": null}]}, "ground_state": {"method": "r²SCAN", "program": "our DFT code", "energy_above_hull_meV_per_atom": 0, "magnetic_order": "none"}, "notes_on_the_results": {"notes": ["VASP then ran HSE06 on four of the defect's structures and on the perfect cell, with the atoms held. Those are the states that were stable in r²SCAN or might become so, and the hybrid hasn't tested any other charge. The valence-band top is the perfect cell's highest level, moved by r²SCAN's step from its k-point to the true top, and the gap of 4.7 eV is HSE06's by our DFT code.", "As the Fermi level rises through the gap, the defect's charge seems to go from +2 to +1, then 0. (+2/+1) isn't settled: at a charge of +1, the study in r²SCAN, with self-interaction taken out, traps its electron, and the hybrid binds it less than that study does, and by under 0.6 eV if at all, on a structure from that study. (+1/0) isn't settled: at a charge of +1, the study in r²SCAN, with self-interaction taken out, traps its electron, and the hybrid binds it less than that study does, and by under 0.6 eV if at all, on a structure from that study. It isn't known whether the defect can turn negative.", "Counting from the valence-band top, the study from r²SCAN's energies, in the same gap, has (+2/+1) at 4.38 eV; (+1/0) not settled. That study's energy at a charge of +1 isn't plain r²SCAN's, whose self-interaction tends to spread a carrier. The trapped electron's energy is taken from its orbital, as calculated in the same structure without that carrier. Not all of that study's levels are settled.", "At a charge of +2, it has 6 O at 2.58 to 2.93 Å and 4 Ba at 3.03 to 3.07 Å.", "With self-interaction taken out, the study in r²SCAN traps an electron 0.30 eV from the conduction-band bottom, at a charge of +1. Methods can differ by half an eV or more on such a carrier, even on one structure.", "These further numbers aren't settled. A state at a charge of +1 isn't counted, since a carrier is bound less than in r²SCAN with its self-interaction taken out. If it is counted, then by HSE06's own states, at +2, +1 and 0, (+2/+1) lies 0.10 eV below the conduction-band bottom, and (+1/0) lies 0.00 eV inside the conduction band.", "HSE06 often makes so wide a gap too narrow, by a few tenths of an eV or, in the widest, by over 2 eV, so levels may lie further from one edge or both than is given, and one just inside the true gap may be missed."]}, "run_times": {"this_property": ["Our DFT code, r²SCAN single point (17 atoms, 49 k-points): 16 s on 4 vCPUs (Intel Xeon Platinum 8124M).", "Our DFT code, HSE06 single point with band energies (17 atoms, 25 k-points, bands at 3 k-points): 31 s on 16 vCPUs (AMD EPYC).", "Our DFT code, r²SCAN single point with band energies (17 atoms, 81 k-points, bands at 4 k-points): 5 s on 16 vCPUs (AMD EPYC).", "Our DFT code, r²SCAN DFPT Γ-point phonons, permittivity and Born charges with their ground state (17 atoms, 49 k-points, further k-points of its own for the field's response): 30 s on 16 vCPUs (AMD EPYC).", "pydefect, finite-size charge corrections, 13 runs: 2 to 15 s each on 4 vCPUs, summing to 59 s.", "Its runs, timed or not, include those on the perfect crystal, and the semilocal search for the defect's structures."]}}